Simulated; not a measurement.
{"formula": "Ba3Sr3Sb4As2", "space_group": "P-62m", "property": "Raman spectrum", "method": {"name": "harmonic modes at Γ, from force constants by displacements in r²SCAN+rVV10, and Born charges and Raman tensors by perturbation theory in r²SCAN, with Placzek's formula for a powder's areas at 532 nm and 300 K, off resonance", "program": "The DFT code, with our own scripts for the modes, their symmetries and their areas", "known_error": "In our tests on 40 insulators, half of 110 measured Raman lines were met within 1.4%, and nine in ten within 7%."}, "notes": ["Strongest means of largest area. Widths aren't calculated, and a narrow line may stand taller.", "Only a few kinds of bond are examined in naming a mode's motion, so it may also stretch others.", "Polar modes are given at their transverse frequencies, with only the Raman area that is scattered within about 15 cm⁻¹ of those. Their longitudinal and oblique waves scatter at other frequencies, and are left out of the lines, the total and the shares.", "Stability away from Γ wasn't calculated.", "The values leave out spin–orbit coupling.", "The remaining notes are on the crystal's structure and ground state.", "With spin–orbit coupling a gap in r²SCAN+rVV10 is usually too narrow, so it needn't be nearer the real one than the gap without."], "caution": "Some of these results are doubtful; see the notes after them.", "structure": {"cell": {"a": 8.854, "c": 6.619}, "sites": [["Ba", "3f", 0.298, 0, 0], ["Sr", "3g", 0.6628, 0, 0.5], ["Sb", "4h", "1/3", "2/3", 0.2247], ["As", "2e", 0, 0, 0.3119]], "relaxed_in": "r²SCAN+rVV10", "starting_structure": "a calculated one from the Open Quantum Materials Database"}, "values": {"lines_allowed_by_symmetry": 15, "strongest_line_cm-1": null, "strongest_line_percent_of_area": null, "strongest_line_efficiency_1e-9_per_cm_per_sr": null, "total_efficiency_1e-9_per_cm_per_sr": null, "lines": [{"frequency_cm-1": 63, "symmetry": "E″", "area_percent_of_strongest": null, "kinetic_energy_and_motion": "Ba 56%, Sb 40%"}, {"frequency_cm-1": 71, "symmetry": "E′", "area_percent_of_strongest": null, "kinetic_energy_and_motion": "Sb 50%, Ba 47%"}, {"frequency_cm-1": 82, "symmetry": "A1′", "area_percent_of_strongest": null, "kinetic_energy_and_motion": "Ba 54%, Sr 29%, Sb 16%"}, {"frequency_cm-1": 83, "symmetry": "E″", "area_percent_of_strongest": null, "kinetic_energy_and_motion": "Sb 55%, Sr 36%"}, {"frequency_cm-1": 85, "symmetry": "E″", "area_percent_of_strongest": null, "kinetic_energy_and_motion": "As 54%, Sb 38%"}, {"frequency_cm-1": 89, "symmetry": "E′", "area_percent_of_strongest": null, "kinetic_energy_and_motion": "Sr 50%, As 24%, Sb 19%"}, {"frequency_cm-1": 99, "symmetry": "E′", "area_percent_of_strongest": null, "kinetic_energy_and_motion": "Sr 49%, Ba 44%"}, {"frequency_cm-1": 103, "symmetry": "E″", "area_percent_of_strongest": null, "kinetic_energy_and_motion": "Sb 53%, Ba 36%"}, {"frequency_cm-1": 108, "symmetry": "E″", "area_percent_of_strongest": null, "kinetic_energy_and_motion": "Sr 53%, As 29%"}, {"frequency_cm-1": 122, "symmetry": "E′", "area_percent_of_strongest": null, "kinetic_energy_and_motion": "Sb 45%, Sr 38%, Ba 17%"}, {"frequency_cm-1": 125, "symmetry": "A1′", "area_percent_of_strongest": null, "kinetic_energy_and_motion": "Ba 44%, Sb 32%, Sr 24%"}, {"frequency_cm-1": 125, "symmetry": "E′", "area_percent_of_strongest": null, "kinetic_energy_and_motion": "Ba 48%, Sb 41%"}, {"frequency_cm-1": 127, "symmetry": "A1′", "area_percent_of_strongest": null, "kinetic_energy_and_motion": "Sb 52%, Sr 47%; stretches Sb–Sb"}, {"frequency_cm-1": 135, "symmetry": "E′", "area_percent_of_strongest": null, "kinetic_energy_and_motion": "As 51%, Sr 38%"}, {"frequency_cm-1": 242, "symmetry": "A1′", "area_percent_of_strongest": null, "kinetic_energy_and_motion": "As 99%; stretches As–As"}], "optical_modes_by_where_symmetry_allows_them": {"Raman": "4A1′ + 5E″", "infrared": "3A2″", "Raman and infrared": "6E′", "neither Raman nor infrared": "A1″ + 3A2′"}, "mean_electronic_permittivity": 9.7}, "ground_state": {"method": "r²SCAN+rVV10", "program": "dft", "energy_above_hull_meV_per_atom": 30, "magnetic_order": "none"}, "notes_on_the_results": {"notes": ["In r²SCAN+rVV10 the crystal has almost no gap, so any laser would be in resonance. So the lines' areas are unsettled, and nothing that rests on them counts as a value.", "By the unsettled areas, the line of largest area, at 127 cm⁻¹ and of symmetry A1′, has an efficiency of 517463 × 10⁻⁹ per cm and steradian, and 45% of the area of all the transverse lines. Together, they have 1145293 × 10⁻⁹ per cm and steradian.", "A spectrum might not resolve the strongest and the lines at 125.3 and 125.4 cm⁻¹. As one line, they would have an efficiency of 829734 × 10⁻⁹ per cm and steradian, but only vibrations that symmetry makes equal count as one line here.", "In the vibration at 127 cm⁻¹, with the largest move of an atom taken as 0.1 Å, the first-order changes of length include +0.15 Å for Sb–Sb (2.98 Å long), +0.09 Å for Sr–As (3.23 Å long), −0.08 Å for Sr–Sb (3.45 Å long) and +0.03 Å for Ba–Sb (3.46 Å long).", "With a least direct gap of only 0.88 eV in r²SCAN+rVV10, the Raman strengths are rough, and in our test a gap of 1.2 eV gave ZnO the wrong strongest line. They grow fast as a gap narrows, so any error in the gap shows in them, and a laser of 2.33 eV that is near the real gap, or above it, gives other strengths, by resonance.", "The remaining notes are on the crystal's structure and ground state.", "In r²SCAN+rVV10, a gap as narrow as this crystal's is often half the real one, or less."]}, "run_times": {"this_property": ["r²SCAN+rVV10 finite-difference Γ-point phonons with their ground state (12 atoms, 80 k-points): 78 s on 16 vCPUs (Intel Xeon).", "r²SCAN DFPT permittivity and Born charges with their ground state (12 atoms, 80 k-points, 112-point k-mesh for the density and further k-points of its own for the field's response): 1.9 min on 16 vCPUs (AMD EPYC).", "r²SCAN DFPT Raman tensors and χ⁽²⁾ with their ground state (12 atoms, 36 k-points, 360-point k-mesh for the density and further k-points of its own for the field's response): 19 min on 16 vCPUs (AMD EPYC).", "Together these used 6.0 vCPU-hours."]}}